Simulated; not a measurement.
{"formula": "Rb3HTe", "space_group": "Pm-3m", "property": "Bader charges", "method": {"name": "r²SCAN+rVV10, with Bader's analysis of the density", "program": "our DFT code", "known_error": "In our tests on over 100 crystals, our DFT code's and VASP's mean charges of an element differed by 0.01 e in the median, and by about 0.3 e at most, in perchlorates, where our DFT code's match a calculation with all the electrons."}, "notes": ["A Bader charge is not an oxidation state: in a salt it's usually smaller, and in an alloy it also counts how the atoms share the space.", "Our own script averages the atoms' charges, and gives any maximum of the density on a bond between two like atoms of a non-metal or metalloid to those atoms.", "The values leave out spin–orbit coupling.", "The remaining notes are on the crystal's structure and ground state.", "The gap in r²SCAN+rVV10 is typically 20 to 30% too narrow, by our tests.", "With spin–orbit coupling a gap in r²SCAN+rVV10 is usually too narrow, so it needn't be nearer the real one than the gap without."], "structure": {"cell": {"a": 5.544}, "sites": [["Rb", "3c", 0, 0.5, 0.5], ["H", "1b", 0.5, 0.5, 0.5], ["Te", "1a", 0, 0, 0]], "relaxed_in": "r²SCAN+rVV10", "starting_structure": "a calculated one from the Alexandria database"}, "values": {"mean_charges_e": {"Rb": 0.76, "H": -0.75, "Te": -1.52}, "mean_basin_volumes_Å3": {"Rb": 29.6, "H": 15.0, "Te": 66.5}}, "ground_state": {"method": "r²SCAN+rVV10", "program": "our DFT code", "energy_above_hull_meV_per_atom": 0, "magnetic_order": "none"}, "run_times": {"this_property": ["Our DFT code, r²SCAN+rVV10 single point with Bader charges (5 atoms, 256 k-points): 12 s on 4 vCPUs (Intel Xeon)."]}}